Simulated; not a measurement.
{"formula": "K3Ta3O6(BO3)2", "space_group": "P-62m", "property": "infrared spectrum", "method": {"name": "r²SCAN, from the harmonic vibrations at Γ and the Born charges", "program": "dft", "known_error": "In our tests of r²SCAN on 200 measured infrared and Raman lines of 41 crystals, half of the frequencies were within 1.6% and nine in ten within 7%, soft ones worst, but no intensity was compared with a measurement."}, "notes": ["By symmetry, the optical modes are 6A1′ + 6E″, seen in Raman spectra alone; 5A2″, seen in infrared spectra alone; 13E′, seen in both Raman and infrared spectra; and 2A1″ + 6A2′, seen in neither.", "Only a few kinds of bond are examined in naming a mode's motion, so it may also stretch others.", "The lines are at their harmonic, transverse frequencies. Stability away from Γ wasn't calculated. Intensities are areas, averaged over directions and for a mole of the formula as it's written. A relative one has the largest as 100, and is null where symmetry forbids the line. Brackets give the direction of the field that is absorbed. Only the main shares of the kinetic energy are given.", "The values leave out spin–orbit coupling.", "The remaining notes are on the crystal's structure and ground state.", "In a wide-gap oxide of Ti, V, Nb, Ta, Mo or W, the gap in r²SCAN is typically 0 to 15% below the measured edge of absorption, by our tests."], "caution": "Some of these results are doubtful; see the notes after them.", "values": {"infrared_active_lines": 18, "strongest_line_cm-1": 1241, "its_intensity_km_per_mol": 6401, "total_intensity_km_per_mol": 33864, "highest_polar_longitudinal_frequency_cm-1": 1417, "lines": [{"frequency_cm-1": 52, "symmetry": "E″", "relative_intensity": null, "raman_active": true, "kinetic_energy": "Ta 97%"}, {"frequency_cm-1": 88, "symmetry": "A2′", "relative_intensity": null, "raman_active": false, "kinetic_energy": "K 71%, Ta 27%"}, {"frequency_cm-1": 97, "symmetry": "A2″ (∥ c)", "relative_intensity": 46, "raman_active": false, "kinetic_energy": "O 41%, Ta 37%, K 15%"}, {"frequency_cm-1": 104, "symmetry": "E′ (⊥ c)", "relative_intensity": 0, "raman_active": true, "kinetic_energy": "K 91%"}, {"frequency_cm-1": 120, "symmetry": "E″", "relative_intensity": null, "raman_active": true, "kinetic_energy": "K 95%"}, {"frequency_cm-1": 135, "symmetry": "E′ (⊥ c)", "relative_intensity": 0, "raman_active": true, "kinetic_energy": "Ta 48%, O 26%, K 24%"}, {"frequency_cm-1": 136, "symmetry": "A1′", "relative_intensity": null, "raman_active": true, "kinetic_energy": "K 94%"}, {"frequency_cm-1": 139, "symmetry": "A2′", "relative_intensity": null, "raman_active": false, "kinetic_energy": "O 66%, Ta 30%", "motion": "turns BO₃ groups"}, {"frequency_cm-1": 139, "symmetry": "A2″ (∥ c)", "relative_intensity": 20, "raman_active": false, "kinetic_energy": "K 71%, O 25%"}, {"frequency_cm-1": 141, "symmetry": "E″", "relative_intensity": null, "raman_active": true, "kinetic_energy": "O 95%", "motion": "turns BO₃ groups"}, {"frequency_cm-1": 150, "symmetry": "E′ (⊥ c)", "relative_intensity": 18, "raman_active": true, "kinetic_energy": "K 62%, O 22%, Ta 16%"}, {"frequency_cm-1": 158, "symmetry": "A2′", "relative_intensity": null, "raman_active": false, "kinetic_energy": "O 55%, Ta 26%, K 18%"}, {"frequency_cm-1": 202, "symmetry": "A1′", "relative_intensity": null, "raman_active": true, "kinetic_energy": "Ta 48%, O 48%"}, {"frequency_cm-1": 202, "symmetry": "E″", "relative_intensity": null, "raman_active": true, "kinetic_energy": "O 98%", "motion": "turns BO₃ groups"}, {"frequency_cm-1": 203, "symmetry": "A1″", "relative_intensity": null, "raman_active": false, "kinetic_energy": "O 82%, B 18%", "motion": "shifts BO₃ groups"}, {"frequency_cm-1": 225, "symmetry": "A1′", "relative_intensity": null, "raman_active": true, "kinetic_energy": "O 86%"}, {"frequency_cm-1": 230, "symmetry": "E′ (⊥ c)", "relative_intensity": 71, "raman_active": true, "kinetic_energy": "O 70%, Ta 22%"}, {"frequency_cm-1": 269, "symmetry": "E′ (⊥ c)", "relative_intensity": 0, "raman_active": true, "kinetic_energy": "O 90%"}, {"frequency_cm-1": 278, "symmetry": "A2′", "relative_intensity": null, "raman_active": false, "kinetic_energy": "O 77%, Ta 17%"}, {"frequency_cm-1": 284, "symmetry": "A2″ (∥ c)", "relative_intensity": 13, "raman_active": false, "kinetic_energy": "O 95%"}, {"frequency_cm-1": 288, "symmetry": "E″", "relative_intensity": null, "raman_active": true, "kinetic_energy": "O 99%"}, {"frequency_cm-1": 297, "symmetry": "E′ (⊥ c)", "relative_intensity": 14, "raman_active": true, "kinetic_energy": "O 76%, Ta 20%"}, {"frequency_cm-1": 309, "symmetry": "E′ (⊥ c)", "relative_intensity": 9, "raman_active": true, "kinetic_energy": "O 91%"}, {"frequency_cm-1": 363, "symmetry": "A1′", "relative_intensity": null, "raman_active": true, "kinetic_energy": "O 66%, Ta 32%"}, {"frequency_cm-1": 403, "symmetry": "E′ (⊥ c)", "relative_intensity": 6, "raman_active": true, "kinetic_energy": "O 85%"}, {"frequency_cm-1": 438, "symmetry": "A1′", "relative_intensity": null, "raman_active": true, "kinetic_energy": "O 100%"}, {"frequency_cm-1": 526, "symmetry": "E″", "relative_intensity": null, "raman_active": true, "kinetic_energy": "O 100%", "motion": "stretches Ta–O"}, {"frequency_cm-1": 538, "symmetry": "A2″ (∥ c)", "relative_intensity": 81, "raman_active": false, "kinetic_energy": "O 97%", "motion": "stretches Ta–O"}, {"frequency_cm-1": 633, "symmetry": "E′ (⊥ c)", "relative_intensity": 17, "raman_active": true, "kinetic_energy": "O 86%", "motion": "bends BO₃ groups"}, {"frequency_cm-1": 640, "symmetry": "A2′", "relative_intensity": null, "raman_active": false, "kinetic_energy": "O 100%", "motion": "stretches Ta–O"}, {"frequency_cm-1": 644, "symmetry": "E′ (⊥ c)", "relative_intensity": 0, "raman_active": true, "kinetic_energy": "O 84%", "motion": "bends BO₃ groups"}, {"frequency_cm-1": 696, "symmetry": "A1″", "relative_intensity": null, "raman_active": false, "kinetic_energy": "B 82%, O 18%", "motion": "bends BO₃ groups"}, {"frequency_cm-1": 696, "symmetry": "A2″ (∥ c)", "relative_intensity": 1, "raman_active": false, "kinetic_energy": "B 81%, O 19%", "motion": "bends BO₃ groups"}, {"frequency_cm-1": 797, "symmetry": "E′ (⊥ c)", "relative_intensity": 72, "raman_active": true, "kinetic_energy": "O 87%", "motion": "stretches Ta–O"}, {"frequency_cm-1": 1068, "symmetry": "A2′", "relative_intensity": null, "raman_active": false, "kinetic_energy": "O 100%", "motion": "stretches B–O symmetrically"}, {"frequency_cm-1": 1083, "symmetry": "A1′", "relative_intensity": null, "raman_active": true, "kinetic_energy": "O 100%", "motion": "stretches B–O symmetrically"}, {"frequency_cm-1": 1241, "symmetry": "E′ (⊥ c)", "relative_intensity": 100, "raman_active": true, "kinetic_energy": "B 74%, O 26%", "motion": "stretches B–O antisymmetrically"}, {"frequency_cm-1": 1338, "symmetry": "E′ (⊥ c)", "relative_intensity": 61, "raman_active": true, "kinetic_energy": "B 64%, O 35%", "motion": "stretches B–O antisymmetrically"}]}, "structure": {"cell": {"a": 8.804, "c": 3.904}, "sites": [["K", "3f", 0.4045, 0, 0], ["Ta", "3g", 0.7537, 0, 0.5], ["B", "2d", "1/3", "2/3", 0.5], ["O", "3f", 0.7367, 0, 0], ["O", "3g", 0.1802, 0, 0.5], ["O", "6k", 0.1879, 0.6846, 0.5]], "relaxed_in": "r²SCAN", "starting_structure": "a measured one from the Crystallography Open Database"}, "ground_state": {"method": "r²SCAN", "program": "dft", "energy_above_hull_meV_per_atom": 0, "magnetic_order": "none"}, "notes_on_the_results": {"notes": ["The second strongest line, at 538 cm⁻¹, is 81% as strong as the strongest, so a small error could make them change places.", "The Born charges, as means over directions and each element's atoms, are 1.20 for K, 7.65 for Ta, 2.91 for B and −2.70 for O. A line's dipole needn't follow from the mean Born charges, since their principal values run from 0.45 to 4.14 for B and from −6.67 to −1.12 for O."]}, "run_times": {"this_property": ["r²SCAN DFPT Γ-point phonons, permittivity and Born charges with their ground state (20 atoms, 54 k-points, further k-points of its own for the field's response): 1.9 min on 4 vCPUs (Intel Xeon 6975P-C)."]}}